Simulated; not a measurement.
{"formula": "Li3Tl2I5", "space_group": "C2/m", "property": "spin–orbit splittings at the band edges", "method": {"name": "r²SCAN with spin–orbit coupling", "program": "dft", "known_error": "In our tests on 11 semiconductors with no atom heavier than tellurium, r²SCAN's split-off energies were typically 5% under the measured ones (in Carrier and Wei, arXiv:cond-mat/0403409), while its gaps are usually too narrow, and its spin splittings have had only one test against measurement (Sakano et al., arXiv:1205.3005)."}, "notes": ["The bands, and so the gap, were made self-consistent with spin–orbit coupling, with no atom moved.", "The crystal has an inversion, which with time reversal keeps every level twofold, so no band's spins are split.", "Coordinates of k are in the reciprocal axes of the conventional cell.", "The remaining notes are on the crystal's structure and ground state.", "Without spin–orbit coupling, the gap in r²SCAN+rVV10 of a halide of Tl or Pb is typically about 10% too narrow.", "With spin–orbit coupling a gap in r²SCAN+rVV10 is usually too narrow, so it needn't be nearer the real one than the gap without."], "values": {"r²SCAN_gap_without_the_coupling_eV": 3.34, "r²SCAN_gap_with_the_coupling_eV": 2.87, "valence_top_at": "zone-boundary point k = (1, 0, 0)", "conduction_bottom_at": "zone-boundary point k = (0.5, 0.5, 0)", "valence_spin_splitting_meV": 0, "valence_spin_splitting_coefficient_α_eV_Å": 0, "conduction_spin_splitting_meV": 0, "conduction_spin_splitting_coefficient_α_eV_Å": 0}, "structure": {"cell": {"a": 15.277, "b": 4.511, "c": 10.929, "beta": 117.93}, "sites": [["Li", "2a", 0, 0, 0], ["Li", "4i", 0.4333, 0, 0.6915], ["Tl", "4i", 0.1757, 0, 0.7441], ["I", "2d", 0, 0.5, 0.5], ["I", "4i", 0.1627, 0, 0.3015], ["I", "4i", 0.3914, 0, 0.0642]], "relaxed_in": "r²SCAN+rVV10", "starting_structure": "a calculated one, made by putting other elements into a structure from the Materials Project or the Crystallography Open Database and relaxing it with the learned potential PET-OMat"}, "ground_state": {"method": "r²SCAN+rVV10", "program": "dft", "energy_above_hull_meV_per_atom": 9, "magnetic_order": "none"}, "notes_on_the_results": {"notes": ["Without the coupling, neither edge is a threefold level that lies clear of the other bands, so no split-off energy is given."]}, "run_times": {"this_property": ["r²SCAN single point, 2 runs (10 atoms): 10 s (30 k-points) and 24 s (120 k-points) on 4 vCPUs (Intel Xeon).", "r²SCAN single point with band energies (10 atoms, 30 k-points, bands at 90 k-points): 10 s on 16 vCPUs (Intel Xeon).", "r²SCAN single point with band energies (10 atoms, 30 k-points, bands at 39 k-points): 30 s on 4 vCPUs (Intel Xeon).", "r²SCAN+SOC single point with band energies (10 atoms, 30 k-points, with a search for the band edges over many further k-points): 24 s on 16 vCPUs (Intel Xeon).", "Together these used 13 vCPU-minutes."]}}